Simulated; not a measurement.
{"step": "NH3* → NH2* + H*", "covered_by": "Me-amd*, 4 in the cell, or 2.4 a nm²", "abbreviations": {"Me-amd": "N,N'-dimethylacetamidinate, C4H9N2"}, "face": "Ru(10-15)", "about": "Part of a network of reactions for the thermal atomic layer deposition of Ru on itself. The slab was cut from the crystal at rev-vdW-DF2's lattice (a = 2.711, c = 4.276 Å), and is 7.2 Å thick, with its lowest 50% of atoms held. It has narrow (0001) terraces, between steps of both close-packed sorts. In rev-vdW-DF2's tests of this slab with Cl, CO and an adatom, a finer k-mesh than the energies' moved an energy of adsorption by up to 0.01 eV (0.6%), a wider cell (where the site was the same) by 0.01 eV (0.6%), and more held layers by 0.13 eV (7.0%), where the percentages are of those energies' mean size.", "method": "Plane-wave PAW DFT in our DFT code. rev-vdW-DF2 made the structures and vibrations, from starts that learned potentials proposed, and r²SCAN+rVV10, optB88-vdW and RPBE are single points on those structures. optB88-vdW is close kin to rev-vdW-DF2, so their agreement shows little. RPBE has no dispersion, so it binds large fragments too weakly, to the slab and to each other. A star marks what is adsorbed. Energies are electronic, with no zero-point energy unless they say so. PET-MAD ran with D3 dispersion. The slab is Ru100, with its lowest 50 atoms held, in a cell of 1.69 nm² by 25 Å, with a dipole correction. Its k-mesh is 2×2 shifted for structures and 2×2 shifted for energies, which are extrapolated from a Gaussian smearing of 0.2 eV. Each energy had a search for lower electronic states. rev-vdW-DF2's also tested for a magnet, and the other methods have spin only where it found one. In a bond or a structure the slab's atoms are marked (s) and the layer's (l), and z is from the slab's highest atom under the layer alone. Atoms count as bonded within 1.22 times the sum of their covalent radii plus 0.1 Å, and hollows of different stacking aren't told apart. Wavenumbers are with the slab held still, so by the reduced mass the stretch of a bond to one of its atoms is too low, by up to about half where that atom is much the lighter. The layer is held still too, so the stretch of a heavy atom's bond to one of its light atoms can be several times too low. The layer's copies are spectators, and whatever the equation names is added to them. Every structure has that same count, which stay whole on the slab but are arranged anew, and its energy is taken against the layer alone, as its own search arranged it, which needn't be the lowest way. What is added can squeeze the spectators into the rest of a small cell, which can cost more than on a wide face at this coverage. Only a metal atom that is added, bare or in a complex, may bond to spectators, and not if one of its ligands is their like. Any other bond to one counts as another species, and so as another step. Whether such a layer would form, or last at a process's temperature, isn't tested here. Each reactant and product is at its lowest found, in a cell of its own with the whole layer.", "the_layer_alone_in_rev-vdW-DF2": {"copies_by_their_bonds": {"N to 1 Ru (×2)": 4}}, "search": "The learned potential PET-MAD began 18 scans and 40 guesses with the bonds half made, tried tops in 112 further arrangements of the spectators, and refined the lowest. DFT tried 3 of its lowest paths, and a lower one may exist. Moves between sites, of the spectators too, are taken to be faster than the step.", "known_errors": ["Against 15 barriers of small molecules on Ru, Rh, Ir and NiAl, derived from measurements (three are those of functionals that match molecular beams, one of them RPBE), the mean absolute error was 0.41 eV (46% of the mean size) in rev-vdW-DF2, 0.50 (55%) in r²SCAN+rVV10, 0.35 (39%) in optB88-vdW and 0.16 (18%) in RPBE. On average rev-vdW-DF2 put the 7 from the gas 0.56 eV (77%) too low, the 5 splittings on the surface 0.29 eV (31%) too low and the 3 recombinations 0.28 eV (22%) too high. In rev-vdW-DF2, 29 differences between them of over 0.2 eV (0.87 on average) were 58% off, and 86% had the right sign. So rev-vdW-DF2 missed our pass mark (0.2 eV and 25%, with differences under 50% off and 85% right in sign). RPBE met it. Trends between faces are barely tested. No measured case had a halogen, a precursor or a large ligand, or was on Mo or a silicide.", "That check is of clean faces. Among spectators only two values were checked, water's binding among O on Ru and CO's barrier to burning among O on Rh (with 0.44 of a layer, against the measured 0.5), and the mean absolute error was 0.18 eV (20% of the mean size) in rev-vdW-DF2, 0.33 (37%) in r²SCAN+rVV10, 0.18 (21%) in optB88-vdW and 0.27 (30%) in RPBE. These are too few for a pass.", "A lower arrangement may exist. A fragment that is no step's reactant has seldom had such a start.", "Of 161 random states and tops on covered faces, a search twice as long from another seed found one lower by over 0.1 eV for 29 (18%), by 1.12 eV at most, and only a higher one for 25. It found one for 1 of the 2 that had none.", "In 14 random cases with no spin in the narrower cells, VASP's r²SCAN+rVV10 gave the saddles' heights over their two ends within 0.008 eV of this program's on average (1.0% of their mean size), and 0.04 eV at worst."], "outcome": "The top is a saddle that was converged on DFT's forces, with a negative curvature along its mode. DFT relaxations from its two sides gave the structures before and after it. Those could stop at 0.05 eV/Å, so either may be a shelf and no true minimum.", "top_above_the_reactants_eV": {"covered": {"rev-vdW-DF2": 1.13, "r²SCAN+rVV10": 1.17, "optB88-vdW": 1.19, "RPBE": 1.31, "range": "0.18 eV, 15% of their mean size (0.06 eV without RPBE)"}, "clean": {"rev-vdW-DF2": 0.84, "r²SCAN+rVV10": 0.86, "optB88-vdW": 0.89, "RPBE": 0.94}}, "top_above_the_free_molecule_eV": {"covered": {"rev-vdW-DF2": 0.19, "r²SCAN+rVV10": 0.13, "optB88-vdW": 0.24, "RPBE": 1.14, "range": "1.01 eV, 238% of their mean size (0.11 eV without RPBE)", "signs": "agree"}, "clean": {"rev-vdW-DF2": -0.5, "r²SCAN+rVV10": -0.62, "optB88-vdW": -0.45, "RPBE": 0.09}}, "top_above_the_products_eV": {"covered": {"rev-vdW-DF2": 1.58, "r²SCAN+rVV10": 1.71, "optB88-vdW": 1.56, "RPBE": 1.44, "range": "0.27 eV, 17% of their mean size (0.15 eV without RPBE)"}, "clean": {"rev-vdW-DF2": 1.42, "r²SCAN+rVV10": 1.5, "optB88-vdW": 1.45, "RPBE": 1.45}}, "reaction_energy_eV": {"covered": {"rev-vdW-DF2": -0.45, "r²SCAN+rVV10": -0.54, "optB88-vdW": -0.37, "RPBE": -0.12, "range": "0.42 eV, 114% of their mean size (0.17 eV without RPBE)", "signs": "agree"}, "clean": {"rev-vdW-DF2": -0.58, "r²SCAN+rVV10": -0.64, "optB88-vdW": -0.56, "RPBE": -0.51}}, "rise_of_the_top_from_the_clean_face_eV": {"rev-vdW-DF2": 0.7, "r²SCAN+rVV10": 0.75, "optB88-vdW": 0.68, "RPBE": 1.05, "range": "0.37 eV, 47% of their mean size (0.07 eV without RPBE)", "signs": "agree"}, "rates": {"about": "By transition-state theory, at kT/h over the highest in free energy of the top and the two sides, with no tunnelling, diffusion or count of equivalent paths. Where two fragments meet, a constant is per site, and is to be multiplied by both coverages. The adsorbate's atoms vibrate harmonically on a rigid slab, with imaginary modes and those under 50 cm⁻¹ raised to that, which understates the entropy of what is loosely bound. They leave out the layer's own vibrations and the entropy of its arrangements.", "°C": [200, 300, 400], "forward": {"rev-vdW-DF2_zero_point_change_to_the_top_eV": -0.25, "rev-vdW-DF2_prefactor_over_the_top_at_300_°C_per_s": "6.1e+12", "log10_rate_constant_per_s": {"rev-vdW-DF2": [3.4, 5.1, 6.3], "r²SCAN+rVV10": [3.0, 4.8, 6.0], "optB88-vdW": [2.8, 4.6, 5.9], "RPBE": [1.4, 3.5, 4.9], "range": [2.0, 1.6, 1.4], "range_without_RPBE": [0.6, 0.5, 0.4]}}, "backward": {"rev-vdW-DF2_zero_point_change_to_the_top_eV": -0.09, "rev-vdW-DF2_prefactor_over_the_top_at_300_°C_per_s": "1.1e+13", "log10_rate_constant_per_s": {"rev-vdW-DF2": [-2.9, 0.0, 2.0], "r²SCAN+rVV10": [-4.2, -1.2, 1.0], "optB88-vdW": [-2.7, 0.1, 2.1], "RPBE": [-1.4, 1.2, 3.0], "range": [2.8, 2.4, 2.0], "range_without_RPBE": [1.5, 1.3, 1.1]}}, "from_the_gas": {"about": "Of an ideal gas that is trapped at every collision, and then either leaves or takes this step, on 15 sites a nm². It assumes a free way to where the path begins, which may be a ready hole in the layer, so the real chance may be orders of magnitude lower.", "collisions_per_site_and_s_at_10_Pa": [20000.0, 18000.0, 16000.0], "log10_chance_per_collision_if_the_way_in_is_free": {"rev-vdW-DF2": [-3.6, -3.4, -3.2], "r²SCAN+rVV10": [-2.9, -2.8, -2.7], "optB88-vdW": [-4.0, -3.7, -3.5], "RPBE": [-13.6, -11.7, -10.3], "range": [10.7, 8.9, 7.6], "range_without_RPBE": [1.1, 0.9, 0.8]}}}, "in_rev-vdW-DF2": {"apart": {"NH3*": "N to 1 Ru", "H*": "H to 3 Ru", "NH2*": "N to 2 Ru"}, "along_the_path": {"before": {"eV_against_the_top_on_the_structures_mesh": -0.94, "parting_N1–H3_Å": 1.03, "bonded": "N to 1 Ru"}, "top": {"eV_against_the_top_on_the_structures_mesh": 0.0, "parting_N1–H3_Å": 1.57, "bonded": "N to 1 Ru; H to 2 Ru"}, "after": {"eV_against_the_top_on_the_structures_mesh": -0.59, "parting_N1–H3_Å": 2.69, "bonded": "N to 1 Ru; H to 3 Ru"}}, "at_the_top": {"bonds_to_the_slab_Å": {"N1–Ru(s)": [2.05], "H3–Ru(s)": [1.92, 1.96]}, "own_bonds_Å": {"N1–H2": 1.02, "N1–H4": 1.02}, "bader_charge_e": -0.3, "bader_charges_e": {"N1": -1.03, "H2": 0.36, "H3": 0.02, "H4": 0.35}, "work_function_eV": {"the_layer_alone": 2.95, "with_it": 2.95}, "wavenumbers_cm-1": "1090i 147 183 403 444 513 613 720 933 1443 3330 3448", "to_the_nearest_spectators_Å": ["H4–H(l) 2.38", "N1–C(l) 3.32", "H2–H(l) 4.04"], "structure_Å": "N1 0.00 0.00 1.29; H2 -0.14 -0.99 1.51; H3 -0.92 0.23 0.03; H4 -0.54 0.61 1.91; Ru(s) 1.47 0.62 -0.01; Ru(s) -0.47 1.11 -1.66; Ru(s) -1.81 -1.17 -0.94; H(l) 0.78 1.82 3.47; C(l) 2.94 -0.49 2.75; H(l) -4.07 -1.80 1.99"}}, "notes": ["Some of the clean face's values are from a cell of another width."], "doubts": ["The barrier to getting through the layer from the gas has no estimate here, and may be what limits this step."], "run_times": ["a search for a fragment's layers with the learned potential PET-MAD (220 atoms): 7,335 s on 16 vCPUs (AMD EPYC).", "anneals by molecular dynamics, and relaxations with a learned potential, and not DFT (160 atoms): 135 s on one shared H100.", "relaxations with a learned potential, and not DFT (160 atoms): 3 s on one shared H100.", "rev-vdW-DF2 relaxation of a slab in our DFT code, 4 runs (160 atoms): 774 to 1,105 s each on 16 vCPUs (AMD EPYC).", "rev-vdW-DF2 single point on a slab in our DFT code, with a search for lower electronic states, 3 runs (160 to 164 atoms): 194 to 739 s each on 16 vCPUs (AMD EPYC, Intel Xeon).", "a search for a fragment's poses with the learned potential PET-MAD (104 atoms): 125 s on 16 vCPUs (Intel Xeon).", "a search for a step's saddles with the learned potential PET-MAD, 2 runs (104 to 164 atoms): 1,583 to 2,372 s each on 16 vCPUs (AMD EPYC, Intel Xeon).", "a search for a fragment's poses among spectators with the learned potential PET-MAD (164 atoms): 1,522 s on 16 vCPUs (Intel Xeon).", "rev-vdW-DF2 search for a saddle and its ends in our DFT code, with the learned potential PET-MAD choosing the steps (164 atoms): 2,673 s on 16 vCPUs (AMD EPYC).", "r²SCAN+rVV10 single point on a slab in our DFT code, with a search for lower electronic states, 2 runs (160 to 164 atoms): 316 to 475 s each on 16 vCPUs (AMD EPYC, Intel Xeon).", "optB88-vdW single point on a slab in our DFT code, with a search for lower electronic states, 2 runs (160 to 164 atoms): 80 to 121 s each on 16 vCPUs (AMD EPYC).", "RPBE single point on a slab in our DFT code, with a search for lower electronic states, 2 runs (160 to 164 atoms): 51 to 257 s each on 16 vCPUs (AMD EPYC, Intel Xeon).", "rev-vdW-DF2 force constants of an adsorbate by finite differences in our DFT code (164 atoms): 963 s on 16 vCPUs (AMD EPYC)."]}